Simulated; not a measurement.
{"what": "The least recoil energy that knocks SiH₃ off a surface, as in sputtering and in the ion step of plasma atomic layer etching", "surface": "Si(110), with one H on each top Si atom, then modified (added H: 8 in the cell, or 6.4 per nm²)", "kick": "It's given to the group SiH₃, led by its Si, along the outward normal. All its atoms get the same velocity, whereas a real collision usually hits one. Of a recoil of the Si alone, only 90% would be the motion of the group as a whole, so its threshold could be quite different.", "series": "Other records change the material, its ending, the modifier, its coverage, the kicked atoms or the angle.", "method": "Born–Oppenheimer molecular dynamics in plane-wave PAW DFT, with r²SCAN in VASP, a cutoff of 400 eV and no dipole correction. It has a shifted 2×2 mesh, Gaussian smearing of 0.08 eV, whose free energy it follows, and the PAW files H and Si.", "search": "The kicked atoms are given one common velocity, and the rest start still, at 0 K. Velocity Verlet moves them on VASP's forces, with no thermostat and a time step that keeps each move under about 0.1 Å. As bonds stretch, the electrons are solved again from spin-polarised starts, and a lower state is taken. A trial near the threshold then goes back to about where that state became the lower. The energy that it still gains is added to the outward motion of the kicked atoms and their ligands. A trial ends once the leading atom has turned back, or has come clear, with whatever it carries, by 2.5 Å more than the covalent radii's sum and at least 4 Å, or by 0.8 Å less once it's over the whole slab and pulled by under 0.2 eV/Å. One that does neither in 1.6 ps or 700 steps, or that nears the slab's next image, counts as not leaving. One that is clear counts as leaving if it has energy to spare. That is its kinetic energy along the normal, less the binding that remains and the numerical drift of the total energy, of which a hot molecule, or one with atoms that weren't kicked, is charged only its rise's share. The binding comes from the slab and the fragment calculated apart, each neutral and as it stands. Kicks are tried until one that takes it off and one that doesn't lie within 6%. That assumes that a stronger kick never does less, which can fail where the atom runs into others or can take them with it. Where that seemed likely, a weaker kick was tried too.", "limits": "This is one site and one direction, and counts only the first flight. What leaves is taken to be neutral, and the electrons stay in their lowest state that was found. Their total spin is free to change, which a real flight may be too quick for, and would then cost more. There are no vibrations, which would spread the threshold, and no spin–orbit coupling, which would lower it for a heavy open-shell atom. It isn't the ion energy at which sputtering begins, since an ion passes on only part of its energy, and that has to be turned outwards.", "check_against_measurements": "Three thresholds in r²SCAN were checked against electron-beam damage. A threshold's largest part is the energy to free an atom, which was checked by 24 elements' cohesive energies, without zero-point or spin–orbit terms. In r²SCAN those are a mean of 0.36 eV (6%) off, and the differences between elements 0.51 eV (25%), of which 94% have the right sign. The three thresholds meet the marks that were set beforehand, but those differences miss theirs, of 20%, so a comparison between elemental solids is rough. Si's own cohesive energy is 4.67 eV, 0.2% over its sublimation enthalpy at 298 K (CODATA, 1989). Its bonds to other elements weren't checked.", "slab": "H₃₂Si₆₀, over 125 Å². The slab was cut from the bulk crystal, with 5 atomic layers and an H-capped back. The lowest layer and its H are held. The modified layer is the lowest, in r²SCAN+rVV10 in our DFT code, of those that learned potentials proposed after 7,687 trial structures. A plasma leaves a layer that is less ordered, and often thicker. Its lattice is r²SCAN+rVV10's, from our DFT code. Its free atoms were relaxed in r²SCAN in VASP, to a largest force of 0.03 eV/Å.", "threshold_in_r²SCAN": {"eV": 5.0, "between_eV": [4.898, 5.11], "found": "as the middle of those two kicks, to within 2.1%", "the_Si_leaves_just_above_it_as": "SiH₃", "ratio_to_the_frozen_removal_energy": 1.61}, "the_kicked_atoms": {"about": "In r²SCAN, before the kick. Bonds are judged by distance, up to 1.25 times the covalent radii's sum, but none is counted between a compound's cations, and only one for an H on a non-metal. Bader's charges scatter by about 0.1 e between like atoms, and divide a bond between the host's own atoms unreliably.", "kicked_mass_Da": 31.1, "depth_of_the_Si_under_the_highest_atom_Å": 1.36, "bonds_to_the_rest_Å": {"Si–Si": [2.34]}, "bonds_within_the_group_Å": {"Si–H": [1.48, 1.49, 1.49]}, "Bader_charges_e": {"the_kicked_Si": 1.92, "the_whole_group": 0.04, "mean_of_the_atoms_that_hold_it": {"Si": 1.21}}, "the_slab's_gap_on_these_k_points_eV": 2.18}, "frozen_removal_energy": {"about": "The energy to take the kicked atoms far away with every atom frozen, theirs and the slab's, as single points on the r²SCAN structure. The slab and the free atoms are each neutral, and each the lowest that a few starting spins led to. The other methods start from r²SCAN's electronic states, and only rVV10 has long-range dispersion. Nothing relaxes, so it's more than a desorption energy.", "eV": {"r²SCAN": 3.1, "r²SCAN+rVV10": 3.21, "PBEsol": 3.3, "RPBE": 2.86, "HSE06": 3.15}, "the_methods": "agree that it costs energy", "spread_eV": 0.44, "spread_%_of_r²SCAN's": 14.2, "moments_in_r²SCAN_μB": {"free SiH₃": 1, "the slab that is left": 1.0}}, "trials_in_r²SCAN": [{"kick_eV": 4.163, "outcome": "the Si turned back", "after_fs": 170, "steps_calculated": 90, "highest_rise_of_the_group's_centre_Å": 2.45, "drift_of_the_total_energy_%_of_the_kick": 0.4}, {"kick_eV": 4.643, "outcome": "the Si turned back", "after_fs": 136, "steps_calculated": 72, "highest_rise_of_the_group's_centre_Å": 2.75, "drift_of_the_total_energy_%_of_the_kick": 0.5}, {"kick_eV": 4.898, "outcome": "the Si turned back", "after_fs": 195, "steps_calculated": 101, "highest_rise_of_the_group's_centre_Å": 3.34, "gained_by_changes_of_spin_state_eV": 0.02, "drift_of_the_total_energy_%_of_the_kick": 0.7}, {"kick_eV": 5.11, "outcome": "SiH₃ leaves", "after_fs": 106, "steps_calculated": 66, "highest_rise_of_the_group's_centre_Å": 3.47, "kinetic_energy_along_the_normal_eV": 0.55, "binding_that_remains_eV": 0.11, "spare_eV": 0.43, "gained_by_changes_of_spin_state_eV": 0.03, "drift_of_the_total_energy_%_of_the_kick": 0.4}, {"kick_eV": 5.332, "outcome": "SiH₃ leaves", "after_fs": 93, "steps_calculated": 71, "highest_rise_of_the_group's_centre_Å": 3.43, "kinetic_energy_along_the_normal_eV": 0.95, "binding_that_remains_eV": 0.11, "spare_eV": 0.82, "gained_by_changes_of_spin_state_eV": 0.03, "drift_of_the_total_energy_%_of_the_kick": 0.3}, {"kick_eV": 5.804, "outcome": "SiH₃ leaves", "after_fs": 76, "steps_calculated": 54, "highest_rise_of_the_group's_centre_Å": 3.26, "kinetic_energy_along_the_normal_eV": 1.69, "binding_that_remains_eV": 0.11, "spare_eV": 1.57, "gained_by_changes_of_spin_state_eV": 0.02, "drift_of_the_total_energy_%_of_the_kick": 0.3}], "the_slowest_flight_that_left": {"about": "In r²SCAN, after the kick of 5.11 eV. The rise, the kinetic energy and the pull are along the normal, for the centre of mass of the kicked atoms with any ligands that hung on them, less any that have broken away. Their moment is that within the PAW spheres, which hold only part of it.", "columns": ["fs", "rise_Å", "kinetic_energy_eV", "the_cell's_potential_energy_eV", "pull_back_eV_per_Å", "moment_μB"], "rows": [[9.19, 0.51, 4.6, 0.49, 1.71, 0.0], [19.71, 1.04, 3.58, 1.28, 2.01, 0.0], [31.65, 1.56, 2.57, 1.96, 1.84, 0.0], [44.49, 2.02, 1.76, 2.51, 1.64, 0.0], [62.03, 2.53, 1.09, 3.05, 0.97, 0.24], [84.03, 3.04, 0.7, 3.59, 0.55, 0.27]], "hardest_pull_eV_per_Å": 2.01, "at_a_rise_of_Å": 1.04, "as_SiH₃_comes_clear": {"angle_from_the_normal_deg": 37, "kinetic_energy_of_its_sideways_motion_eV": 0.31, "kinetic_energy_of_its_rotation_and_vibration_eV": 0.0, "kinetic_energy_of_the_slab_eV": 0.36, "largest_move_of_an_atom_of_the_slab_Å": 2.43}}, "tests_of_the_method": {"The frozen removal energy in r²SCAN on a Γ-centred 3×3 mesh": {"eV": 3.1, "difference_eV": 0.0, "difference_%": 0.0}, "The frozen removal energy in r²SCAN with harder or semicore PAW files at 600 eV": {"eV": 3.09, "difference_eV": -0.01, "difference_%": -0.3}}, "structure": {"about": "In Å, with atoms counted from 0.", "cell": [[11.531, 0.0, 0.0], [0.0, 10.872, 0.0], [0.0, 0.0, 27.9]], "symbols": ["Si", "Si", "Si", "Si", "Si", "Si", "Si", "Si", "Si", "Si", "Si", "Si", "H", "H", "H", "H", "H", "H", "H", "H", "H", "H", "H", "H", "Si", "Si", "Si", "Si", "Si", "Si", "Si", "Si", "Si", "Si", "Si", "Si", "Si", "Si", "Si", "Si", "Si", "Si", "Si", "Si", "Si", "Si", "Si", "Si", "Si", "Si", "Si", "Si", "Si", "Si", "Si", "Si", "Si", "Si", "Si", "Si", "Si", "Si", "Si", "Si", "Si", "Si", "Si", "Si", "Si", "H", "H", "H", "H", "H", "H", "H", "H", "H", "H", "H", "H", "Si", "Si", "Si", "H", "H", "H", "H", "H", "H", "H", "H"], "positions": [[9.609, 4.077, 3.214], [9.609, 9.513, 3.214], [1.922, 4.077, 3.214], [1.922, 9.513, 3.214], [5.766, 4.077, 3.214], [5.766, 9.513, 3.214], [7.687, 0.0, 3.214], [7.687, 5.436, 3.214], [0.0, 0.0, 3.214], [0.0, 5.436, 3.214], [3.844, 0.0, 3.214], [3.844, 5.436, 3.214], [9.609, 3.203, 2.0], [9.609, 8.639, 2.0], [1.922, 3.203, 2.0], [1.922, 8.639, 2.0], [5.766, 3.203, 2.0], [5.766, 8.639, 2.0], [7.687, 0.874, 2.0], [7.687, 6.31, 2.0], [0.0, 0.874, 2.0], [0.0, 6.31, 2.0], [3.844, 0.874, 2.0], [3.844, 6.31, 2.0], [0.0, 6.796, 5.128], [-0.004, 1.356, 5.134], [3.845, 6.796, 5.121], [3.845, 1.363, 5.128], [7.687, 6.795, 5.13], [7.689, 1.356, 5.134], [9.608, 2.719, 5.129], [9.609, 8.156, 5.134], [1.917, 2.712, 5.124], [1.922, 8.155, 5.126], [5.771, 2.716, 5.13], [5.767, 8.154, 5.125], [1.923, 9.521, 7.04], [1.917, 4.068, 7.041], [5.764, 9.518, 7.04], [5.773, 4.065, 7.057], [9.609, 9.517, 7.057], [9.608, 4.083, 7.045], [0.0, 5.438, 7.048], [-0.001, 0.004, 7.065], [3.845, 5.407, 7.015], [3.845, 0.005, 7.048], [7.688, 5.441, 7.054], [7.687, 0.001, 7.062], [3.842, 1.369, 8.964], [3.839, 6.754, 8.918], [7.689, 1.364, 8.984], [7.689, 6.805, 8.975], [0.002, 1.374, 8.983], [-0.002, 6.8, 8.966], [1.923, 2.728, 8.974], [5.742, 8.115, 8.918], [5.767, 2.719, 8.996], [9.614, 8.169, 8.985], [9.608, 2.734, 8.967], [5.758, 4.085, 10.915], [5.534, 13.743, 12.929], [9.607, 4.11, 10.879], [9.642, 9.526, 10.907], [1.927, 4.102, 10.88], [7.241, 14.134, 14.488], [3.849, 5.45, 10.864], [7.837, 11.026, 10.995], [7.676, 5.44, 10.886], [-0.11, 11.059, 11.009], [9.634, 8.659, 12.122], [1.925, 3.226, 12.089], [-0.475, 12.051, 12.059], [7.681, 6.323, 12.091], [8.438, 13.3, 14.223], [8.164, 12.024, 12.052], [7.64, 15.564, 14.443], [5.38, 12.289, 12.665], [9.61, 3.256, 12.1], [6.555, 10.387, 11.376], [6.741, 13.829, 15.852], [4.262, 14.208, 13.55], [1.939, 8.118, 8.917], [3.872, 6.906, 12.7], [0.003, 5.444, 10.88], [2.004, 8.947, 10.152], [0.001, 6.323, 12.087], [3.832, 0.499, 10.179], [3.975, 6.146, 13.972], [5.668, 8.951, 10.145], [5.035, 7.824, 12.602], [2.629, 7.716, 12.727], [1.197, 10.473, 11.397]], "held_atoms": [0, 1, 2, 3, 4, 5, 6, 7, 8, 9, 10, 11, 12, 13, 14, 15, 16, 17, 18, 19, 20, 21, 22, 23], "kicked_atoms": [64, 73, 75, 79], "direction_of_the_kick": [0, 0, 1], "moves_of_over_0.2_Å_by_the_end_of_the_trial_at_5.11_eV": {"Si 56": [0.02, 0.03, 0.3], "Si 59": [0.12, -0.09, 0.58], "Si 60": [0.64, 0.5, 0.99], "Si 64": [-1.04, -0.12, 3.46], "Si 65": [0.1, -0.1, 0.14], "H 73": [-1.13, -0.25, 3.93], "H 75": [-1.27, -0.35, 4.36], "H 76": [1.76, 0.84, 1.45], "H 79": [-1.85, -0.45, 2.36], "H 80": [0.59, -0.3, 0.96]}}, "run_times": ["r²SCAN relaxation in VASP (92 atoms): 318 s on 32 vCPUs (Intel Xeon).", "single point in VASP (r²SCAN), 9 runs (88 to 92 atoms): 67 to 470 s each on 32 vCPUs (AMD EPYC, Intel Xeon).", "single points of a free atom or molecule in VASP, in several spin states (r²SCAN), 5 runs (4 atoms): 63 to 165 s each on 16 vCPUs (AMD EPYC, Intel Xeon).", "a leg of a r²SCAN trajectory in VASP, 9 runs (92 atoms): 395 to 4,598 s each on 32 vCPUs (AMD EPYC, Intel Xeon).", "single points in VASP (r²SCAN, r²SCAN+rVV10, PBEsol, RPBE), 2 runs (88 to 92 atoms): 145 to 313 s each on 32 vCPUs (AMD EPYC).", "single points of a free atom or molecule in VASP, in several spin states (r²SCAN, r²SCAN+rVV10, PBEsol, RPBE) (4 atoms): 122 s on 16 vCPUs (AMD EPYC).", "r²SCAN single point in VASP, with Bader's charges by critic2 (92 atoms): 166 s on 32 vCPUs (AMD EPYC).", "single points in VASP (r²SCAN, HSE06), 2 runs (88 to 92 atoms): 727 to 1,899 s each on 32 vCPUs (AMD EPYC, Intel Xeon).", "single points of a free atom or molecule in VASP, in several spin states (r²SCAN, HSE06) (4 atoms): 91 s on 16 vCPUs (AMD EPYC)."]}